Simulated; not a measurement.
{"formula": "PdAu2F8", "space_group": "P2_1/c", "property": "surface energy and band edges", "of": {"face": "(1 1 -1)", "termination": "half a plane of F, with F (out of AuF) at 0.42 Å, Au (out of AuF) at 0.86 Å, half a plane of F at 1.21 Å and F at 1.73 Å beneath it as cut"}, "method": {"name": "r²SCAN on a slab, with HSE06 for the band edges that are marked so", "program": "dft", "known_error": "Magnets with a gap are untested, and on ten faces of other crystals ionisation energies were on average 0.8 eV too low in r²SCAN and 0.4 eV off in HSE06, and up to 1.7 and 1.1 too low."}, "notes": ["The slab was started in the crystal's magnetic order, and no other was tried at the face.", "The band edges are the crystal's own, and leave out the face's states in the gap.", "The moments are sizes, for each element's outermost atoms, however deep those lie. Each is within a sphere whose radius is about 0.4 of its atom's shortest bond, so a change in that bond at the face changes the value by that alone.", "The cut isn't flat, but goes round some atoms.", "The cut breaks 3.0 Pd–F (2.18 Å) bonds per nm², for the two new faces together.", "The slab's atoms weren't shaken in DFT, so any distortion that orders the orbitals at the face may have been missed. In our tests with a U on six faces whose ions have a choice of orbitals, shaking lowered two surface energies, by 12 and 23%.", "The slab is bare and stoichiometric. A learned potential (PET-OMat) chose its cut and starting positions, from which r²SCAN relaxed it, with its middle held. A reconstruction may have been missed.", "The values leave out spin–orbit coupling.", "The remaining notes are on the crystal's structure and ground state.", "r²SCAN can choose the wrong magnetic order, or give one to a crystal that really has none."], "caution": "The crystal's structure or ground state is in some doubt; see the notes after the results.", "values": {"surface_energy_J_per_m2": 0.3, "ionisation_energy_eV": 8.71, "electron_affinity_eV": 6.99, "ionisation_energy_hse06_eV": 9.82, "electron_affinity_hse06_eV": 6.46, "gap_at_face_eV": 0.69, "filled_surface_states_above_valence_top_eV": 0.55, "empty_surface_states_below_conduction_bottom_eV": 0.49, "tensile_surface_stress_averaged_over_directions_N_per_m": 0.2, "outer_atoms_move_out_from_slab_middle_A": {"F": -0.22}, "moment_within_spheres_of_topmost_atoms_μB": {"Pd": 1.35}, "their_moment_within_spheres_in_the_crystal_μB": {"Pd": 1.38}}, "structure": {"cell": {"a": 5.193, "b": 10.935, "c": 7.656, "beta": 133.37}, "sites": [["Pd", "2a", 0, 0, 0], ["Au", "4e", 0.2522, 0.186, 0.5172], ["F", "4e", 0.0662, 0.6027, 0.2943], ["F", "4e", 0.0681, 0.1553, 0.857], ["F", "4e", 0.4424, 0.0284, 0.6785], ["F", "4e", 0.455, 0.7293, 0.182]], "relaxed_in": "r²SCAN", "starting_structure": "a measured one from the Crystallography Open Database", "slab": {"atoms": 110, "thickness_A": 23.5, "surface_cell": {"a": 5.57, "b": 12.11, "gamma": 89.7}}}, "ground_state": {"method": "r²SCAN", "program": "dft", "energy_above_hull_meV_per_atom": 0, "magnetic_order": "antiferromagnetic"}, "notes_on_the_results": {"notes": ["The remaining notes are on the crystal's structure and ground state.", "Without a U, the gap in r²SCAN of a compound with moments on an open d shell can be several times too narrow."]}, "run_times": {"this_property": ["The learned potential PET-OMat, first guess at the structure, which DFT may not use (22 atoms): 11 s on 4 vCPUs (Intel Xeon).", "The learned potential PET-OMat, screening and relaxations of candidate slabs, 4 runs: from 1.8 min (at most 196 atoms, 1 face) to 9.8 min (at most 96 atoms, 13 faces) on 16 vCPUs, summing to 16 min.", "r²SCAN relaxation in a fixed cell, 6 runs (spin-polarised, cell with vacuum): from 82 s (66 atoms, 6 k-points, 5 steps) to 3.8 min (110 atoms, 8 k-points, 5 steps) on 16 vCPUs (AMD EPYC), summing to 14 min.", "r²SCAN single point, 12 runs (spin-polarised): from 13 s (22 atoms, 48 k-points) to 4.4 min (110 atoms, 18 k-points, cell with vacuum) on 16 vCPUs (AMD EPYC), summing to 16 min.", "r²SCAN single point with band energies, 4 runs (spin-polarised): from 9 s (22 atoms, 24 k-points, bands at 1 k-point) to 5.8 min (110 atoms, 18 k-points, bands at 22 k-points, cell with vacuum) on 16 vCPUs (AMD EPYC), summing to 14 min.", "HSE06 single point with band energies (22 atoms, 24 k-points, bands at 7 k-points, spin-polarised): 95 s on 16 vCPUs (AMD EPYC).", "HSE06 single point, 3 runs (spin-polarised, cell with vacuum): from 3.2 min (44 atoms, 9 k-points) to 10 min (66 atoms, 6 k-points) on 16 vCPUs (AMD EPYC), summing to 22 min.", "Together these used 22 vCPU-hours.", "These runs were for 3 cuts of its faces together."]}}